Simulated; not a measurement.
{"material": "amorphous SiO₂/largely crystalline HfO₂ with an oxide layer of 75% Zr and 25% Ga", "family": "dipole layers between amorphous silica and largely crystalline hafnia", "design": {"dopant": "Ga", "codopant": "Zr", "share": 75}, "added_cations_1e14_per_cm2": {"Ga": 1.81, "Zr": 5.44}, "method": "Learned potentials made this structure. NEP89 quenched the two films, and PET-MAD relaxed them, and then, with every mass set to 25 u, melted the middle of the stack at 5000 K, held it at 3200 K for 4.5 ps, cooled it to 1400 K in 9 ps and then to 100 K, and relaxed it. r²SCAN at 500 eV (PAW, Γ point, dipole correction) then relaxed it for up to 12 steps, towards 0.12 eV/Å. Atoms tagged 0 stayed where the potentials put them, and those tagged 2 moved as one body. The undoped stacks' and crystalline oxides' values were calculated beforehand in the DFT code, with the same PAW files. A threshold shift is the vacuum step of a blank, which is the same stack with a layer of HfO₂, less this stack's.", "check_against_measurements": "This method missed its check: for six elements, differences between mean shifts were 0.32 V off, where 0.25 was allowed and predicting no change gives 0.44. That supports a large change's direction, and not its size. The other quantities are unchecked. No measured shift was compared for Ga. No measured shift was compared for Zr.", "limits": "There is no silicon channel, gate metal or fixed charge, and the layer was put at the interface by hand. The potentials have no explicit long-range electrostatics. PET-MAD's energies favour large dipoles more than r²SCAN's do, so it probably exaggerates differences between layers. The slab's free faces can set its gap. The melt's height is fixed by an assumed volume for each oxide, which the added thickness mostly repeats.", "note": "This is one small glass. Its step scatters from glass to glass by 0.6 to 1.2 V, depending on the layer, so only the mean of many is a prediction. A state's shares are as the DFT code divides it among the atoms, and another division would give other shares.", "zero_of_the_shifts": "The blank only adds HfO₂ to HfO₂, which should shift nothing, yet its vacuum step lies 0.26 ± 0.05 V from that of the stack with no layer, for an unknown cause. So the zero of these shifts is unsure by about that much, and those from the blank were mostly more negative than the measured ones. This layer's mean shift is negative from the blank and positive from the stack with no layer, so the calculation doesn't show which way it moves a threshold.", "threshold_shift_of_all_cells_V": {"mean": -0.152, "standard_error": 0.068, "cells": 128, "mean_from_the_stack_with_no_layer": 0.113}, "r2SCAN": {"vacuum_step_hafnia_less_silica_eV": -1.164, "slab_gap_eV": 4.529, "highest_filled_state_shares": {"O": 0.95, "Si": 0.0, "Hf": 0.04, "Ga": 0.0, "Zr": 0.0}, "lowest_empty_state_shares": {"O": 0.39, "Si": 0.0, "Hf": 0.51, "Ga": 0.0, "Zr": 0.09}, "threshold_shift_V": -0.231, "largest_force_left_eV_per_angstrom": 0.201, "dopants": {"Ga": {"effective_coordination_number": 4.31, "oxygen_bond_angstrom": 1.859, "share_of_its_oxygens_on_Si": 0.22, "share_of_its_oxygens_on_Hf": 0.44}, "Zr": {"effective_coordination_number": 5.23, "oxygen_bond_angstrom": 2.075, "share_of_its_oxygens_on_Si": 0.42, "share_of_its_oxygens_on_Hf": 0.42}}, "Si_O_Si_bridges": 42, "oxygens_on_one_Si": 12, "O_O_bonds": 0}, "structure_from_the_learned_potentials": {"cell_angstrom": [10.5, 10.5, 29.0], "elements": "O O Si O Si O O O O O Si Si O O O O O O O Si O O Si O O O O O Si O O O O Si O Si O Si O O Si O O O Si O O O Si O Si Si Si Si Si O O O O O O O O O Si Si Si Si O Si O Si O O O Hf O O O O O O O Hf Hf O O O O O Hf Hf O O O O O O Hf Hf O O Hf O Hf O O Hf Hf O Hf Hf O O Hf O Hf O O Hf O O O O O O Hf O Hf O O Hf O O O Hf O Hf Hf O O Hf Hf O Ga Zr O Zr O O Zr O O Zr O O O Zr O Zr O O Ga O O O O", "tags": "11101100100001111100010011001010101110101001101101000000001100000111111121221212111222211121221111211111122112211222122221212222112211121122211211111111111111111111111", "positions_angstrom": [[9.657, 3.598, 11.651], [10.336, 4.799, 9.649], [1.873, 0.695, 9.553], [2.556, 7.418, 8.774], [10.109, 2.049, 11.364], [2.026, 7.035, 13.927], [2.048, 0.667, 7.947], [3.734, 3.728, 6.013], [1.543, 9.628, 9.884], [0.396, 8.59, 7.729], [4.088, 7.032, 8.424], [5.14, 9.681, 6.895], [4.251, 5.845, 7.336], [4.369, 7.732, 16.026], [4.435, 1.687, 12.304], [6.266, 2.648, 14.46], [0.302, 7.351, 10.109], [0.253, 1.476, 12.704], [7.866, 5.01, 7.624], [4.957, 4.532, 6.698], [5.914, 10.472, 8.096], [8.188, 0.032, 9.258], [1.022, 4.642, 8.587], [4.654, 8.32, 7.634], [6.062, 1.641, 10.217], [6.346, 8.948, 10.303], [7.579, 8.41, 7.925], [7.849, 2.363, 8.364], [7.392, 3.746, 14.192], [9.134, 9.117, 5.853], [7.305, 4.281, 12.65], [1.551, 3.405, 7.675], [7.381, 4.201, 10.036], [1.189, 8.236, 9.078], [6.714, 10.294, 12.614], [10.424, 5.96, 10.827], [4.679, 8.678, 12.529], [7.139, 3.821, 8.444], [0.594, 2.884, 15.616], [9.204, 5.132, 5.481], [2.138, 5.596, 13.067], [6.347, 9.361, 5.819], [3.873, 10.435, 6.222], [2.326, 4.93, 9.566], [6.224, 8.859, 11.956], [7.524, 7.031, 5.738], [7.088, 7.646, 12.565], [0.672, 1.669, 10.15], [2.306, 0.413, 6.363], [3.324, 1.246, 10.047], [7.704, 5.474, 6.076], [7.001, 9.549, 8.919], [0.225, 5.644, 5.869], [2.143, 3.384, 6.133], [7.676, 8.526, 6.3], [5.615, 3.677, 7.915], [6.231, 4.824, 5.669], [2.024, 1.841, 5.63], [4.604, 6.291, 9.793], [8.578, 1.602, 11.025], [0.423, 7.21, 5.413], [0.58, 5.734, 7.463], [1.295, 9.807, 5.698], [1.266, 4.502, 5.304], [0.193, 8.676, 6.138], [3.669, 5.113, 10.482], [8.278, 4.435, 11.368], [7.626, 1.473, 9.737], [8.892, 5.97, 11.415], [4.551, 2.059, 10.734], [0.806, 5.192, 16.836], [0.834, 8.156, 14.505], [9.216, 6.9, 21.861], [9.243, 2.68, 17.849], [7.466, 9.652, 23.634], [5.719, 8.363, 23.255], [3.968, 0.215, 20.075], [2.22, 4.38, 21.671], [4.059, 8.146, 19.674], [3.97, 1.97, 23.693], [5.855, 5.46, 18.136], [2.42, 4.511, 14.199], [7.54, 3.004, 19.729], [9.222, 3.121, 23.259], [0.468, 0.536, 22.16], [5.724, 4.371, 21.674], [0.472, 1.97, 23.688], [7.401, 0.29, 19.835], [9.431, 0.09, 18.024], [8.794, 2.978, 14.559], [9.217, 8.364, 23.253], [9.234, 9.31, 19.633], [3.963, 9.654, 23.629], [7.467, 7.212, 23.681], [3.926, 2.949, 19.627], [1.985, 2.793, 17.993], [3.93, 5.516, 19.988], [7.58, 5.509, 20.075], [7.468, 5.781, 22.155], [5.706, 3.985, 19.524], [5.971, 8.022, 17.926], [5.81, 2.412, 18.043], [5.628, 9.401, 19.584], [2.278, 7.668, 18.055], [2.296, 9.284, 19.533], [3.965, 7.214, 23.681], [3.968, 4.409, 23.626], [2.296, 4.229, 19.488], [0.468, 1.504, 18.491], [0.464, 9.655, 23.625], [3.966, 5.783, 22.155], [7.464, 6.73, 18.5], [8.949, 5.39, 17.838], [7.472, 1.968, 23.696], [3.969, 0.536, 22.167], [0.47, 4.41, 23.622], [7.566, 1.471, 18.196], [5.722, 9.622, 21.676], [2.219, 6.902, 21.857], [5.722, 3.118, 23.261], [2.221, 1.65, 21.872], [9.807, 0.256, 15.205], [5.718, 6.896, 21.864], [4.87, 10.095, 14.959], [2.216, 9.626, 21.671], [9.22, 4.375, 21.671], [2.221, 3.122, 23.257], [5.721, 1.647, 21.879], [3.849, 1.55, 18.032], [9.892, 5.69, 14.522], [9.219, 1.65, 21.875], [7.47, 0.533, 22.168], [0.463, 8.279, 19.657], [0.404, 0.28, 20.092], [7.654, 8.062, 15.441], [2.217, 8.366, 23.25], [7.496, 5.074, 15.12], [4.145, 6.762, 18.063], [0.467, 5.785, 22.149], [7.473, 4.408, 23.629], [9.212, 9.625, 21.674], [9.24, 4.116, 19.527], [2.377, 3.799, 16.09], [0.468, 7.214, 23.677], [10.254, 1.773, 14.391], [9.604, 4.45, 15.949], [0.877, 5.607, 12.069], [0.435, 6.873, 17.961], [4.388, 3.666, 10.543], [0.313, 8.015, 16.066], [8.34, 6.93, 13.945], [3.171, 5.026, 17.616], [7.469, 8.229, 19.922], [9.011, 9.386, 16.231], [3.384, 5.626, 12.006], [2.106, 0.231, 18.122], [0.54, 5.548, 19.73], [3.713, 8.504, 14.279], [0.416, 2.99, 19.877], [5.581, 0.982, 13.685], [1.928, 9.369, 14.426], [9.961, 8.191, 13.665], [5.712, 9.261, 16.463], [4.93, 10.307, 17.84], [3.674, 2.304, 16.188], [9.082, 7.981, 17.961], [7.24, 10.441, 16.713]]}, "structure_after_r2SCAN": {"cell_angstrom": [10.5, 10.5, 29.0], "elements": "O O Si O Si O O O O O Si Si O O O O O O O Si O O Si O O O O O Si O O O O Si O Si O Si O O Si O O O Si O O O Si O Si Si Si Si Si O O O O O O O O O Si Si Si Si O Si O Si O O O Hf O O O O O O O Hf Hf O O O O O Hf Hf O O O O O O Hf Hf O O Hf O Hf O O Hf Hf O Hf Hf O O Hf O Hf O O Hf O O O O O O Hf O Hf O O Hf O O O Hf O Hf Hf O O Hf Hf O Ga Zr O Zr O O Zr O O Zr O O O Zr O Zr O O Ga O O O O", "tags": "11101100100001111100010011001010101110101001101101000000001100000111111121221212111222211121221111211111122112211222122221212222112211121122211211111111111111111111111", "positions_angstrom": [[9.654, 3.563, 11.576], [10.29, 4.785, 9.592], [1.857, 0.686, 9.539], [2.556, 7.418, 8.774], [10.095, 2.022, 11.226], [2.011, 6.812, 13.803], [2.048, 0.667, 7.947], [3.734, 3.728, 6.013], [1.523, 9.625, 9.891], [0.396, 8.59, 7.729], [4.088, 7.032, 8.424], [5.14, 9.681, 6.895], [4.251, 5.845, 7.336], [4.346, 6.975, 15.585], [4.363, 1.795, 12.348], [6.363, 2.579, 14.363], [0.293, 7.346, 10.096], [0.349, 1.408, 12.477], [7.866, 5.01, 7.624], [4.957, 4.532, 6.698], [5.914, 10.472, 8.096], [8.186, 0.044, 9.224], [1.022, 4.642, 8.587], [4.654, 8.32, 7.634], [6.026, 1.622, 10.22], [6.371, 8.991, 10.307], [7.579, 8.41, 7.925], [7.849, 2.363, 8.364], [7.51, 3.64, 14.134], [9.134, 9.117, 5.853], [7.384, 4.372, 12.665], [1.551, 3.405, 7.675], [7.356, 4.215, 10.036], [1.189, 8.236, 9.078], [6.364, 10.354, 12.699], [10.423, 5.937, 10.759], [4.71, 8.377, 12.34], [7.139, 3.821, 8.444], [0.78, 2.679, 15.396], [9.204, 5.132, 5.481], [2.159, 5.439, 12.915], [6.347, 9.361, 5.819], [3.873, 10.435, 6.222], [2.317, 4.942, 9.552], [6.208, 8.909, 11.956], [7.524, 7.031, 5.738], [7.232, 7.788, 12.53], [0.613, 1.689, 9.976], [2.306, 0.413, 6.363], [3.29, 1.212, 10.098], [7.704, 5.474, 6.076], [7.001, 9.549, 8.919], [0.225, 5.644, 5.869], [2.143, 3.384, 6.133], [7.676, 8.526, 6.3], [5.615, 3.677, 7.915], [6.231, 4.824, 5.669], [2.024, 1.841, 5.63], [4.637, 6.274, 9.758], [8.539, 1.588, 11.008], [0.423, 7.21, 5.413], [0.58, 5.734, 7.463], [1.295, 9.807, 5.698], [1.266, 4.502, 5.304], [0.193, 8.676, 6.138], [3.701, 5.09, 10.415], [8.297, 4.424, 11.328], [7.582, 1.459, 9.724], [8.913, 5.963, 11.402], [4.525, 2.044, 10.76], [1.096, 4.926, 16.588], [0.975, 8.026, 14.323], [9.436, 6.665, 21.447], [9.408, 2.456, 17.466], [7.687, 9.417, 23.221], [5.94, 8.128, 22.841], [4.182, -0.007, 19.624], [2.441, 4.145, 21.258], [4.298, 7.924, 19.227], [4.191, 1.735, 23.28], [6.071, 5.258, 17.746], [2.47, 4.244, 13.909], [7.722, 2.779, 19.349], [9.443, 2.886, 22.846], [0.688, 0.301, 21.747], [5.945, 4.136, 21.261], [0.692, 1.735, 23.274], [7.658, 0.06, 19.448], [9.639, -0.148, 17.641], [8.925, 2.841, 14.355], [9.438, 8.129, 22.84], [9.422, 9.099, 19.231], [4.184, 9.419, 23.215], [7.688, 6.977, 23.268], [4.142, 2.676, 19.304], [2.312, 2.453, 17.595], [4.146, 5.235, 19.598], [7.783, 5.291, 19.657], [7.688, 5.546, 21.741], [5.889, 3.799, 19.129], [6.133, 7.819, 17.43], [5.983, 2.308, 17.62], [5.866, 9.132, 19.195], [2.481, 7.326, 17.769], [2.508, 8.991, 19.145], [4.186, 6.979, 23.267], [4.189, 4.174, 23.213], [2.521, 3.97, 19.085], [0.695, 1.236, 18.026], [0.684, 9.42, 23.212], [4.187, 5.548, 21.741], [7.65, 6.514, 18.068], [9.222, 5.202, 17.531], [7.693, 1.733, 23.282], [4.189, 0.301, 21.753], [0.69, 4.176, 23.209], [7.709, 1.28, 17.81], [5.942, 9.387, 21.263], [2.439, 6.667, 21.443], [5.943, 2.883, 22.848], [2.442, 1.415, 21.459], [10.256, 0.101, 15.022], [5.938, 6.661, 21.451], [4.939, 9.675, 14.908], [2.436, 9.391, 21.257], [9.441, 4.14, 21.258], [2.442, 2.887, 22.843], [5.942, 1.412, 21.466], [4.117, 1.254, 17.78], [10.007, 5.594, 14.328], [9.439, 1.415, 21.462], [7.69, 0.298, 21.754], [0.647, 8.048, 19.295], [0.627, 0.062, 19.66], [7.711, 7.919, 15.275], [2.438, 8.131, 22.837], [7.676, 4.926, 15.111], [4.345, 6.479, 17.551], [0.688, 5.55, 21.736], [7.693, 4.173, 23.216], [9.433, 9.39, 21.261], [9.441, 3.86, 19.156], [2.631, 3.485, 15.754], [0.689, 6.98, 23.263], [10.392, 1.636, 14.17], [9.852, 4.268, 15.713], [0.906, 5.48, 11.924], [0.612, 6.64, 17.681], [4.384, 3.636, 10.462], [0.614, 7.897, 15.909], [8.37, 6.738, 13.768], [3.488, 4.636, 17.23], [7.637, 7.985, 19.499], [9.301, 9.194, 15.839], [3.436, 5.608, 11.928], [2.378, -0.086, 17.713], [0.757, 5.302, 19.426], [3.828, 8.168, 14.087], [0.652, 2.746, 19.387], [5.218, 1.054, 13.927], [2.086, 9.181, 14.098], [9.964, 8.14, 13.716], [6.261, 9.14, 16.078], [5.524, 10.254, 17.525], [3.915, 1.86, 15.624], [9.258, 7.777, 17.582], [7.604, 10.454, 16.122]]}, "run_times": ["melt and quench of 2 cells with the learned potential PET-MAD, 64 runs (167 atoms): 3,161 to 8,061 s each on 4 vCPUs (AMD EPYC).", "r²SCAN relaxation, 128 runs (167 atoms): 102 to 1,540 s each on 16 vCPUs (AMD EPYC, Intel Xeon).", "HSE06 single point, 4 runs (167 atoms): 429 to 644 s each on 16 vCPUs (AMD EPYC)."]}